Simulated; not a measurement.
{"formula": "ZnInGaO4", "space_group": "R3m", "property": "point defect", "of": {"defect": "B on In's site"}, "method": {"name": "HSE06 supercell at one k-point, with the atoms relaxed from where r²SCAN left them after a search in PBEsol, and corrected for its size", "program": "VASP 6.6.1, with our DFT code for the band gap and the permittivities, and pydefect 0.10.1 for the correction", "known_error": "This sort of defect wasn't checked systematically, but donors' levels deeper than 0.1 eV were 0.3 eV from measured ones on average, and anion vacancies' 0.5 eV; those tests had no relaxation in the hybrid. This method failed a later check on impurities of many sorts, though it would have passed without the cases in Ge. It missed 11 of 52 measured levels, and we allowed at most a fifth. With each missed one put at a band edge, it was off by 17% of the gap on average, and a guess of mid-gap by 24%. That leaves out 54 more, which it hadn't settled or hadn't been run for. Of the 33 in hosts other than Ge it missed 2, and was off by 9%, against that guess's 24%."}, "notes": ["Charges from +4 to −2 were calculated, in a supercell of 63 atoms whose images lie 9.9 Å apart. There, at one mean-value k-point, away from Γ, VASP relaxed 36 defect structures with PBEsol, and then, with r²SCAN, the best at each charge that the defect held. A relaxation stops, often at its first step in the second functional, once it is predicted to gain under 4 meV more in the first or 8 meV in the second, and that gain is counted. One that runs out of steps may have up to 50 meV left. The size correction (after Kumagai and Oba) uses a static permittivity of 9.4 to 13.0 by axis.", "An electron that might trap itself beside it wasn't sought. This B has no valence electron left to give once the defect's charge is 0, so at +2 the further holes are on the host's atoms. Only the nearest neighbours are listed, so longer bonds may be left out.", "The remaining notes are on the crystal's structure and ground state.", "The gap of an oxide of Zn, Cd, In or tetravalent Sn in r²SCAN is often half the real one."], "caution": "Some of these results are doubtful; see the notes after them.", "structure": {"cell": {"a": 3.311, "c": 25.764}, "sites": [["Zn", "3a", 0, 0, 0], ["In", "3a", 0, 0, 0.2157], ["Ga", "3a", 0, 0, 0.4316], ["O", "3a", 0, 0, 0.0977], ["O", "3a", 0, 0, 0.3553], ["O", "3a", 0, 0, 0.5074], ["O", "3a", 0, 0, 0.9235]], "relaxed_in": "r²SCAN", "starting_structure": "a calculated one from the Materials Project"}, "values": {"host_band_gap_eV": 3.03, "stable_charges": [2, 0], "further_charges_may_be_stable": true, "transition_levels": [{"charges": "+2/0", "above_valence_band_eV": 0.89, "below_conduction_band_eV": 2.14}]}, "ground_state": {"method": "r²SCAN", "program": "our DFT code", "energy_above_hull_meV_per_atom": 22, "magnetic_order": "none"}, "notes_on_the_results": {"notes": ["VASP then relaxed the perfect cell and five of the defect's structures in HSE06, on the same lattice. The perfect cell's atoms moved by up to 0.02 Å, which gained 0.02 eV, and the defect's structures were given the same moves beforehand. The valence-band top is the perfect cell's highest level, moved by r²SCAN's step from its k-point to the true top. The gap of 3.03 eV is HSE06's by our DFT code on r²SCAN's structure, plus the 0.02 eV by which relaxing widened it at the cell's k-point.", "A charge of +3 isn't counted, since in r²SCAN the last carrier at +3 lies on the host, and is repelled by the defect.", "With r²SCAN, VASP also ran the states that are stable or nearly so in a larger supercell, of 175 atoms whose images lie 12.8 Å apart, but not every run there finished and came to rest. So they all keep the first cell's energies.", "As the Fermi level rises through the gap, the defect's charge seems to go from +3 to +2, then 0. (+3/+2) isn't settled, and came out 0.32 eV above the valence-band top and 2.71 eV below the conduction-band bottom. (+2/0) lies 0.89 eV above the valence-band top and 2.14 eV below the conduction-band bottom. It takes more than one electron at once (negative U), and there the charge +1 lies 0.43 eV higher. No negative state was found to be stable in the gap.", "Counting from the valence-band top, the study from r²SCAN's energies, in HSE06's gap of 3.01 eV on r²SCAN's structure, has (+3/+2) at 0.47 eV; (+2/0) at 0.73 eV. Not all of that study's levels are settled.", "At a charge of 0, it has 3 O at 1.42 Å, where In had 6 O at 2.18 Å (of which 3 O are now 3.00 Å away), and lies 1.0 Å off the site. At a charge of +2, it has 4 O at 1.50 Å, where In had 6 O at 2.18 Å (of which 2 O are now 2.47 to 3.26 Å away), and lies 0.7 Å off the site, and one O atom has moved 1.8 Å towards the defect's site, and two O have formed a bond of 1.48 Å. At a charge of +3, with one unpaired electron and 87% of the atoms' spin on two O, it has 4 O at 1.48 to 1.54 Å, where In had 6 O at 2.18 Å (of which 2 O are now 2.46 to 2.97 Å away), and lies 0.8 Å off the site, and one O atom has moved 1.8 Å towards the defect's site, and two O have formed a bond of 1.43 Å.", "At a charge of +4 it can rearrange, but the best such structure that was found misses being stable by 0.18 eV where it comes nearest: it has 4 O at 1.45 to 1.69 Å, where In had 6 O at 2.18 Å (of which 2 O are now 2.47 to 2.62 Å away), and lies 0.9 Å off the site, and one O atom has moved 1.9 Å towards the defect's site, and two O have formed a bond of 1.43 Å.", "The defect's own relaxation in HSE06 gained 0.05 eV at +4, 0.05 eV at +3, 0.06 eV at +2, 0.04 eV at +1 and 0.04 eV at 0.", "The following capture's numbers are only for information, and aren't settled, since one of its two states isn't counted as stable. At a charge of +2 the defect can capture an electron from the conduction-band bottom, which frees 1.70 eV. Its luminescence isn't settled, since with the atoms held the charge of +1 didn't stay on the defect, so these numbers are only for information. The atoms then rearrange, by 13.1 amu^½ Å in mass-weighted distance, and give 2.09 eV to phonons, which is more than that, so it gives off no light. Of that relaxation, 0.25 eV is the correction for the cell's size, mostly for the ions' polarisation beyond it. The motion and its forces are only those within the cell. An atom moves by 1.5 Å or more, so that distance is too long if a like site lies nearer. By the forces that set off that motion, the phonons' mean energy is 7 meV, and so the Huang–Rhys factor is 319. The two states' parabolas cross 0.02 eV up, which is the classical barrier to capture without light. Any error in HSE06's gap passes into these energies. This capture is at the level (+2/+1), 1.32 eV above the valence-band top and 1.70 eV below the conduction-band bottom. That isn't among the levels above, since the state at a charge of +1 misses being stable by 0.43 eV where it comes nearest. In that state, with one unpaired electron and 82% of the atoms' spin on one O, it has 3 O at 1.42 Å, where In had 6 O at 2.18 Å (of which 3 O are now 2.97 to 3.00 Å away), and lies 1.0 Å off the site.", "In the study in r²SCAN, but for the move of the valence-band top to HSE06's, the last hole at a charge of +2 is bound hardly more deeply, if at all, than one that traps itself in the perfect crystal, which gains perhaps 0.25 eV with its self-interaction avoided. So it may belong or pass to the host, and that charge may not be stable. HSE06 often makes so wide a gap too narrow, by a few tenths of an eV or, in the widest, by over 2 eV, so levels may lie further from one edge or both than is given, and one just inside the true gap may be missed.", "The functionals r²SCAN and HSE06 agree that this defect can turn positive (a donor level), and that it is stable at a charge of +2 and 0. A level counts here however deep it is, and needn't dope the crystal. Further charges may be stable in each. The one level that can be compared is (+2/0): r²SCAN and HSE06 put it 24% and 29% of the way up their gaps, and differ by 5% of the gap. These results aren't independent: the hybrid starts from r²SCAN's structures and spins and tries no other charge, and r²SCAN takes HSE06's band edges. The defect wasn't calculated in DD-RSH-CAM.", "Across a series of dopants on In's site in this crystal, r²SCAN, HSE06 and DD-RSH-CAM only partly agree on the trend of the levels that all three give as values. Among 10 dopants, 23 pairs of those levels have the same charges and lie at least 5% of the gap apart in some functional, and all three put 18 of these pairs in the same order. That leaves out any level that one of them doesn't settle, on which they may agree less. On whether a dopant can turn positive, negative, both or neither anywhere in the gap, they agree for 10 of the 11 whose stable charges all three give."]}, "run_times": {"this_property": ["Our DFT code, r²SCAN single point (7 atoms, 121 k-points): 4 s on 4 vCPUs (AMD EPYC).", "Our DFT code, HSE06 single point with band energies (7 atoms, 121 k-points, bands at 3 k-points): 31 s on 16 vCPUs (AMD EPYC).", "Our DFT code, r²SCAN single point with band energies (7 atoms, 432 k-points, bands at 4 k-points): 5 s on 4 vCPUs (AMD EPYC).", "Our DFT code, r²SCAN DFPT Γ-point phonons, permittivity and Born charges with their ground state (7 atoms, 256 k-points, further k-points of its own for the field's response): 15 s on 16 vCPUs (AMD EPYC).", "pydefect, finite-size charge corrections, 48 runs: 2 to 5 s each on 4 vCPUs, summing to 2.3 min.", "Its runs, timed or not, include those on the perfect crystal, and the semilocal search for the defect's structures."]}}